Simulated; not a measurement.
{"formula": "C12H40As2Mn3N8S8", "space_group": "P-1", "property": "effective masses", "method": {"name": "r²SCAN+rVV10 without spin–orbit coupling or phonons, as the bare bands' conductivity masses, averaged over each edge's carriers at 300 K", "program": "The DFT code and BoltzTraP2 26.3.1", "known_error": "We have no test on magnets or on bands as narrow as its holes', whose masses depend strongly on the functional, and whose real carriers often hop as small polarons."}, "notes": ["A carrier's mass is the harmonic mean over directions.", "The distance to the next band is the least at one k-point, among the states within 0.1 eV of the edge.", "The moments are held in their order, which a real crystal may have lost at 300 K. Another order, even of nearly the same energy, can halve or double a heavy mass.", "Values are capped at 50 mₑ. A heavier mass is only rough, and the interpolation's noise can make it far too light.", "The remaining notes are on the crystal's structure and ground state.", "Without a U, the gap in r²SCAN+rVV10 of a compound with moments on an open d shell can be several times too narrow.", "r²SCAN+rVV10 can choose the wrong magnetic order, or give one to a crystal that really has none."], "caution": "Some of these results are doubtful; see the notes after them.", "values": {"electron_mass_mₑ": 1.4, "electron_masses_by_direction_mₑ": {"along a": 0.49, "at 14° from [01−1]": 12, "at 16° from [011]": 33}, "electron_mass_within_layers_mₑ": 0.95, "electron_density_of_states_mass_mₑ": 2.6, "effective_density_of_conduction_states_at_300_K_per_cm3": 1.1e+20, "distance_to_the_next_conduction_band_of_its_spin_eV": 0.25, "hole_mass_mₑ": "over 50", "hole_masses_by_direction_mₑ": {"along b": 44, "at 3° from the normal to the ab plane": "over 50", "normal to the bc plane": "over 50"}, "hole_mass_within_layers_mₑ": "over 50", "hole_density_of_states_mass_mₑ": 10, "effective_density_of_valence_states_at_300_K_per_cm3": 8.2e+20, "distance_to_the_next_valence_band_of_its_spin_eV": 0.12}, "structure": {"cell": {"a": 6.904, "b": 10.341, "c": 10.661, "alpha": 87.32, "beta": 87.09, "gamma": 87.47}, "sites": [["N", "2i", 0.1621, 0.1825, 0.9442], ["N", "2i", 0.2189, 0.7967, 0.4409], ["N", "2i", 0.2399, 0.8563, 0.0196], ["N", "2i", 0.3018, 0.7066, 0.6821], ["H", "2i", 0.0122, 0.7378, 0.1976], ["H", "2i", 0.029, 0.6609, 0.5192], ["H", "2i", 0.0734, 0.3798, 0.8994], ["H", "2i", 0.1022, 0.8412, 0.3993], ["H", "2i", 0.1161, 0.4816, 0.6789], ["H", "2i", 0.125, 0.7125, 0.9211], ["H", "2i", 0.1718, 0.6987, 0.7315], ["H", "2i", 0.2233, 0.2162, 0.0214], ["H", "2i", 0.1919, 0.5964, 0.4022], ["H", "2i", 0.2709, 0.1679, 0.8778], ["H", "2i", 0.2636, 0.5238, 0.0449], ["H", "2i", 0.2626, 0.408, 0.559], ["H", "2i", 0.305, 0.8693, 0.1019], ["H", "2i", 0.3321, 0.8018, 0.3761], ["H", "2i", 0.3442, 0.871, 0.9493], ["H", "2i", 0.3641, 0.4406, 0.7028], ["H", "2i", 0.3551, 0.6284, 0.1516], ["H", "2i", 0.4111, 0.6861, 0.7421], ["H", "2i", 0.4638, 0.6109, 0.5446], ["H", "2i", 0.4495, 0.6296, -0.0065], ["Mn", "1a", 0, 0, 0], ["Mn", "2i", 0.3081, 0.9098, 0.6014], ["C", "2i", 0.0188, 0.2819, 0.8993], ["C", "2i", 0.1666, 0.7249, 0.0174], ["C", "2i", 0.179, 0.6616, 0.4807], ["C", "2i", 0.2616, 0.4772, 0.6333], ["C", "2i", 0.3137, 0.6118, 0.5828], ["C", "2i", 0.3174, 0.6206, 0.0537], ["As", "2i", 0.247, 0.1304, 0.296], ["S", "2i", 0.0121, 0.9697, 0.7476], ["S", "2i", 0.2346, 0.325, 0.2195], ["S", "2i", 0.2984, 0.133, 0.4964], ["S", "2i", 0.4948, 0.0135, 0.2219]], "relaxed_in": "r²SCAN+rVV10", "starting_structure": "a measured one from the Crystallography Open Database"}, "ground_state": {"method": "r²SCAN+rVV10", "program": "dft", "energy_above_hull_meV_per_atom": 67, "magnetic_order": "antiferromagnetic"}, "notes_on_the_results": {"notes": ["Holes: 43.9 mₑ along b, 140 at 3° from the normal to the ab plane and 10000 normal to the bc plane, with a harmonic mean of 100. Within the layers the mass runs from 140 mₑ along c to 7300 at 2° from the normal to the bc plane, with a harmonic mean of 270. Their density-of-states mass, with all bands and valleys, is 10.2 mₑ. At the edge's own wavevector, the next band of its spin lies 0.14 eV lower. Among the states within 0.1 eV of the edge, that vertical distance falls to about 0.12 eV.", "The gap of these bands, 1.12 eV, is well under HSE06's, 2.52, so their edges may be other states than the real ones, or have other shapes.", "The magnetic cell is twice as large as the crystal's primitive cell. That folds the bands, so the next band can be the same one, brought from another wavevector."]}, "run_times": {"this_property": ["r²SCAN+rVV10 single point with band energies, 7 runs (146 atoms, 32 k-points, spin-polarised): from 2.2 min (bands at 19 k-points) to 15 min (bands at 267 k-points) on 16 vCPUs (AMD EPYC), summing to 54 min.", "BoltzTraP2, band interpolation and Boltzmann transport (146 atoms, 12 bands, 412 irreducible k-points): 3 s on 4 vCPUs (Intel Xeon).", "Together these used 14 vCPU-hours."]}}